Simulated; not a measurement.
{"formula": "Fe7Al4Ge6", "space_group": "Im-3m", "property": "magnetocrystalline anisotropy and orbital moments", "method": {"name": "r²SCAN with spin–orbit coupling, by second variation with a local stand-in for r²SCAN's exchange–correlation kernel in the spins' response", "program": "dft", "known_error": "We haven't tested its orbital moments against measurements."}, "notes": ["In the calculated order, spins are parallel out to 3.85 Å, and opposed in all of the Fe1–Fe2 pairs at 4.30 Å and in none of the Fe2–Fe2 pairs at 4.71 Å. An element's sites are numbered as they come in the structure. The real crystal's pattern can be another.", "Orbital moments are means over a site's atoms, within atomic spheres, in second variation, and positive where parallel to the atom's spin.", "The finest k-mesh has 216 points, with 130 empty bands and a smearing of 0.1 eV.", "The remaining notes are on the crystal's structure and ground state.", "r²SCAN puts the magnetic metals Cr, Fe and Co too low in energy beside many of their compounds, so one that has been made can seem unstable, most of all where that element is among its competing phases.", "r²SCAN can give a metal moments that are too large, or that the real one lacks, and can choose the wrong order."], "structure": {"cell": {"a": 7.698}, "sites": [["Fe", "2a", 0, 0, 0], ["Fe", "12d", 0.25, 0, 0.5], ["Al", "8c", 0.25, 0.25, 0.25], ["Ge", "12e", 0.3031, 0, 0]], "relaxed_in": "r²SCAN", "starting_structure": "a calculated one from the Alexandria database"}, "values": {"anisotropy_constant_MJ_per_m3": null, "spin_magnetisation_T": 0.49, "orbital_moments_μB": {"spins along a": {"Fe1": 0.018, "Fe2": 0.048}}}, "ground_state": {"method": "r²SCAN", "program": "dft", "energy_above_hull_meV_per_atom": 149, "magnetic_order": "ferrimagnetic"}, "notes_on_the_results": {"notes": ["Spin–orbit coupling is added to the collinear state by second variation. In r²SCAN the spin moments within atomic spheres are Fe1 −1.18, Fe2 2.02, Al −0.08, Ge −0.06 μB.", "The crystal and its order are cubic, so to second order in the coupling no direction is favoured. The fourth-order constant that is left isn't calculated. In a metal it is usually some hundredths of a MJ/m³, but can be much more where an atom has a large orbital moment."]}, "run_times": {"this_property": ["r²SCAN single point with force-theorem magnetic anisotropy (17 atoms, 6×6×6 k-mesh, spin-polarised): 33 s on 16 vCPUs (AMD EPYC)."]}}